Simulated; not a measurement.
{"formula": "Ba(NH3)(BH4)2", "space_group": "Pnma", "property": "effective masses", "method": {"name": "r²SCAN without spin–orbit coupling or phonons, as the bare bands' conductivity masses, averaged over each edge's carriers at 300 K", "program": "The DFT code and BoltzTraP2 26.3.1", "known_error": "We have no test on bands as narrow as its holes', whose masses depend strongly on the functional, and whose real carriers often hop as small polarons, while in our tests the electrons' masses of 12 semiconductors were 8% off HSE06's."}, "notes": ["A carrier's mass is the harmonic mean over directions.", "The distance to the next band is the least at one k-point, among the states within 0.1 eV of the edge.", "Coordinates of k are in the reciprocal axes of the conventional cell.", "The remaining notes are on the crystal's structure and ground state.", "The gap in r²SCAN is typically 20 to 30% too narrow, by our tests."], "caution": "The crystal's structure or ground state is in some doubt; see the notes after the results.", "structure": {"cell": {"a": 12.733, "b": 5.007, "c": 9.178}, "sites": [["Ba", "4c", 0.1598, 0.25, 0.073], ["B", "4c", 0.228, 0.25, 0.3921], ["B", "4c", 0.4737, 0.25, 0.6603], ["N", "4c", 0.3813, 0.25, 0.0568], ["H", "4c", 0.1334, 0.25, 0.3718], ["H", "4c", 0.244, 0.25, 0.5233], ["H", "4c", 0.3921, 0.25, 0.7296], ["H", "4c", 0.4032, 0.25, 0.9504], ["H", "4c", 0.4503, 0.25, 0.5306], ["H", "8d", 0.0248, 0.0498, 0.8136], ["H", "8d", 0.0852, 0.5877, 0.6039], ["H", "8d", 0.2328, 0.5518, 0.835]], "relaxed_in": "r²SCAN", "starting_structure": "a measured one from the Crystallography Open Database"}, "values": {"electron_mass_mₑ": 2.1, "electron_masses_by_direction_mₑ": {"along b": 2.0, "along c": 2.0, "along a": 2.4}, "electron_density_of_states_mass_mₑ": 3.9, "effective_density_of_conduction_states_at_300_K_per_cm3": 1.9e+20, "conduction_bottom_at": "near k = (0.22, 0, 0)", "distance_to_the_next_conduction_band_eV": 0.0, "hole_mass_mₑ": 7.7, "hole_masses_by_direction_mₑ": {"along a": 5.8, "along b": 7.0, "along c": 13}, "hole_density_of_states_mass_mₑ": 13, "effective_density_of_valence_states_at_300_K_per_cm3": 1.2e+21, "valence_top_at": "near k = (0.3, 0.26, 0)", "distance_to_the_next_valence_band_eV": 0.0}, "ground_state": {"method": "r²SCAN", "program": "dft", "energy_above_hull_meV_per_atom": 0, "magnetic_order": "none"}, "notes_on_the_results": {"notes": ["The remaining notes are on the crystal's structure and ground state.", "Its volume ends 5% smaller than in the measured structure from which it began, which is beyond the usual error.", "The crystal's relaxation began in space group P2_12_12_1 with 60 atoms in the primitive cell, and ended within 0.03 Å of the higher symmetry of space group Pnma."]}, "run_times": {"this_property": ["r²SCAN single point with band energies, 7 runs (60 atoms, 16 k-points): from 11 s (bands at 2 k-points) to 1.8 min (bands at 320 k-points) on 16 vCPUs (AMD EPYC), summing to 6.7 min.", "BoltzTraP2, band interpolation and Boltzmann transport (60 atoms, 14 bands, 581 irreducible k-points): 14 s on 4 vCPUs (AMD EPYC).", "Together these used 1.8 vCPU-hours."]}}